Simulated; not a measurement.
{"formula": "MgAu2Zn4", "space_group": "P4_2/mnm", "property": "orbital make-up of the electronic states", "method": {"name": "r²SCAN, with Löwdin's projections of the states", "program": "our DFT code", "known_error": "In our tests on 61 crystals, our DFT code and VASP agreed within 0.05 eV on a centre and 1 point on a share nine times in ten, but another choice of orbitals often changes a share by 10 to 60% of itself, and typically moves a centre by 0.1 eV, or by 0.3 for an early metal's d and 0.7 for a metal's p."}, "notes": ["Our DFT code projects the states on free atoms' orbitals, made orthogonal by Löwdin's method, and our own script averages over energy, so counts and shares are approximate.", "A shell's centre is the mean energy of the middle 80% of its filled states, over all its element's atoms, and its marks are the means around their 10% and 90% points. Its count includes its share of the bonds, so a formally empty shell has one too.", "In our tests against measurement (in arXiv:1505.05245 and arXiv:2007.11150), r²SCAN put the d states of Zn and Cd 1.6 to 3.2 eV too high.", "Energies are from the Fermi level, and states are counted down to −12 eV, or −17 for Zn 3d. A shell may have gaps between its marks, so its centre is a mean and needn't be a level. Weight in a distant band can pull a mark far out, and the centre too.", "Densities of states are of both spins, and are converged to about 5%, except beside narrow peaks and in dips. Those at the Fermi level are averaged over about 0.1 eV, so beside a steep edge they take in its tail.", "These states are calculated without spin–orbit coupling, which would split Au 5d."], "caution": "Some of these results are doubtful; see the notes after them.", "values": {"filled_shells": {"Au 5d": {"electrons_per_atom": 9.8, "centre_eV": -5.22, "lower_mark_eV": -7.0, "upper_mark_eV": -4.3}, "Zn 3d": {"electrons_per_atom": 10.0, "centre_eV": -7.8, "lower_mark_eV": -8.4, "upper_mark_eV": -7.0}}, "states_at_the_fermi_level_per_eV_per_atom": 0.22, "mean_states_per_eV_per_atom_in_ranges_from_the_fermi_level": {"−1.5 to 0 eV": 0.28, "−0.3 to 0 eV": 0.24, "0 to 0.3 eV": 0.23, "0 to 1.5 eV": 0.23}, "shares_at_the_fermi_level_percent": {"Au 5d": 5, "Zn 3d": 1, "the rest": 94}, "states_at_the_fermi_level_per_eV_per_atom_of_its_element": {"Au 5d": 0.036, "Zn 3d": 0.005}}, "structure": {"cell": {"a": 7.435, "c": 4.218}, "sites": [["Mg", "2a", 0, 0, 0], ["Au", "4f", 0.3221, 0.3221, 0], ["Zn", "8i", 0.129, 0.6163, 0]], "relaxed_in": "r²SCAN", "starting_structure": "a calculated one from the Alexandria database"}, "ground_state": {"method": "r²SCAN", "program": "our DFT code", "energy_above_hull_meV_per_atom": 24, "magnetic_order": "none"}, "notes_on_the_results": {"notes": ["Within 1.5 eV of the Fermi level the density of states, per eV and atom and averaged over about 0.1 eV, is highest (0.35) at +1.35 eV. Within 1.5 eV of the Fermi level it is lowest (0.14) at +1.00 eV.", "The rest of the states lies in shells that aren't named, such as most elements' outer s, or in no orbital, as between the atoms. At the Fermi level it is so large that the named shells are a poor description. Most metals' empty p shells aren't projected on, so their neighbours' counts and shares take in part of that weight."]}, "run_times": {"this_property": ["Our DFT code, r²SCAN single point with density of states (14 atoms, 225 k-points, 1,296-point k-mesh for the density of states): 22 s on 16 vCPUs (AMD EPYC)."]}}